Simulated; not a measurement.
{"formula": "Sc5ZrZn3", "space_group": "P6_3/mcm", "property": "relaxed structure and formation energy", "method": {"name": "r²SCAN", "program": "dft", "known_error": "On alloys and other crystals with few anions or none in our tests, it missed measured formation enthalpies by 0.05 eV per atom and volumes by 1.5% on average. Its competing phases and elements may have used any of our builds. Put on one zero, their energies agreed within 0.13 meV per atom in nine of ten, but about one magnetic run in fifty ended in another state."}, "notes": ["A learned potential took the relaxation's first steps, and DFT finished it. No distortion of lower symmetry was looked for, except any that an order of spins or orbitals brings, so the crystal may be unstable against one.", "The hull is built from a list of measured and predicted phases of these elements, in the same method. Most of those were relaxed by a learned potential and then loosely by DFT, which in a few left the potential's cell as it was.", "In our tests the cohesive energies of 22 transition metals missed by 0.4 eV per atom on average, and a compound carries its elements' errors in proportion.", "The states at the Fermi level are averaged over about 0.1 eV.", "A label such as Sc1 counts that element's sites, in the structure's order.", "The formation energy is relative to hcp Sc (ferromagnetic in r²SCAN, unlike the real metal; the moments lower that metal by about 40 meV per Sc atom), ω-Zr (lower in r²SCAN than its usual form) and hcp Zn.", "Our list of phases has no other structure of this formula, so none was compared.", "r²SCAN can give a metal moments that are too large, or that the real one lacks, and can choose the wrong order."], "caution": "Some of these results are doubtful; see the notes after them.", "values": {"formation_energy_eV_per_atom": -0.229, "energy_above_hull_meV_per_atom": 60, "cohesive_energy_eV_per_atom": 3.59, "band_gap_eV": 0.0, "states_at_fermi_level_per_eV_per_atom": 0.65, "unenhanced_sommerfeld_coefficient_mJ_per_K2_per_mol_of_atoms": 1.53, "density_g_per_cm3": 4.65, "volume_Å3_per_atom": 20.34, "magnetic_order": "antiferromagnetic", "kind_of_order_is_decided_in_this_method": false, "net_moment_μB_per_formula_unit": 0.0, "dimensions_of_bonding": 3, "is_polar": false, "nearest_neighbours_Å": {"Sc–Zn": 2.75, "Sc–Sc": 3.11, "Zr–Zr": 3.11}, "neighbours": {"Sc1": "8 Sc (2 at 3.11 and 6 at 3.17 Å) and 6 Zn at 3.14 Å", "Sc2": "5 Zn (3 at 2.75 and 2 at 3.11 Å), 2 Zr at 3.13 Å and 4 Sc at 3.17 Å", "Zr": "2 Zr at 3.11 Å, 6 Sc at 3.13 Å and 6 Zn at 3.19 Å", "Zn": "9 Sc (3 at 2.75, 2 at 3.11 and 4 at 3.14 Å) and 2 Zr at 3.19 Å"}, "lowest_mixture_of_other_formulas": [{"formula": "Sc2Zn", "space_group": "Pnma", "share_of_atoms": 0.625, "formation_energy_eV_per_atom": -0.295, "structure_is_from": "OQMD"}, {"formula": "ScZn", "space_group": "Pm-3m", "share_of_atoms": 0.25, "formation_energy_eV_per_atom": -0.407, "structure_is_from": "the Materials Project"}, {"formula": "ScZr8", "space_group": "P6/mmm", "share_of_atoms": 0.125, "formation_energy_eV_per_atom": -0.02, "structure_is_by_analogy": true}], "energy_above_that_mixture_meV_per_atom": 60}, "structure": {"cell": {"a": 8.242, "c": 6.223}, "sites": [["Sc", "4d", "1/3", "2/3", 0], ["Sc", "6g", 0.3292, 0, 0.25], ["Zr", "2b", 0, 0, 0], ["Zn", "6g", 0.6624, 0, 0.25]], "relaxed_in": "r²SCAN", "before_relaxation": {"source": "a calculated one from the Alexandria database", "space_group": "P6_3/mcm", "cell": {"a": 8.288, "c": 6.213}, "sites": [["Sc", "4d", "1/3", "2/3", 0], ["Sc", "6g", 0.3313, 0, 0.25], ["Zr", "2b", 0, 0, 0], ["Zn", "6g", 0.6647, 0, 0.25]]}}, "notes_on_the_results": {"notes": ["The magnetic order is undecided, since the lowest states are too close to rank with confidence."]}, "run_times": {"relaxation_and_ground_state": ["The learned potential PET-MAD, first guess at the structure, which DFT may not use (18 atoms): 14 s on 4 vCPUs (AMD EPYC).", "r²SCAN single point, 2 runs (18 atoms): 14 s (36 k-points, spin-polarised) and 20 s (150 k-points, light settings) on 4 vCPUs.", "r²SCAN single point, 9 runs (spin-polarised): from 12 s (18 atoms, 150 k-points, light settings) to 3.1 min (36 atoms, 108 k-points, light settings) on 16 vCPUs, summing to 9.3 min.", "r²SCAN relaxation (18 atoms, 150 k-points, spin-polarised, 5 steps): 28 s on 16 vCPUs (Intel Xeon).", "r²SCAN single point with band energies (36 atoms, 144 k-points, bands at 84 k-points, spin-polarised): 2.1 min on 16 vCPUs (AMD EPYC).", "Together these used 3.2 vCPU-hours."]}}